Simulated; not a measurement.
{"formula": "KTlSn", "space_group": "C2/m", "property": "band gap", "method": {"name": "HSE06, without phonons or spin–orbit coupling", "program": "dft", "known_error": "In our tests HSE06 closed several narrow gaps, of up to 0.3 eV, and an optical one of 0.75 eV. A zero can also be false where the real crystal has a lower symmetry."}, "caution": "The crystal's structure or ground state is in some doubt; see the notes after the results.", "values": {"band_gap_eV": 0.0, "band_gap_with_spin_orbit_eV": null}, "structure": {"cell": {"a": 12.214, "b": 5.307, "c": 8.684, "beta": 134.91}, "sites": [["K", "4i", 0.0643, 0, 0.3153], ["Tl", "4i", 0.3386, 0, 0.2564], ["Sn", "4i", 0.3453, 0, 0.9115]], "relaxed_in": "r²SCAN", "starting_structure": "a guess, made by putting other elements into another crystal's structure, and relaxing or resizing it with learned potentials"}, "ground_state": {"method": "r²SCAN", "program": "dft", "energy_above_hull_meV_per_atom": 3, "band_gap_eV": 0.0, "band_gap_with_spin_orbit_eV": 0.0, "magnetic_order": "none"}, "notes_on_the_results": {"notes": ["HSE06 with spin–orbit coupling wasn't run, since so plain a metal would have no gap with it either.", "The remaining notes are on the crystal's structure and ground state.", "Learned potentials relaxed some other structures of this formula and put them higher, and DFT didn't calculate them, so one may still be lower."]}, "run_times": {"this_property": ["HSE06 single point with band energies (6 atoms, 75 k-points, bands at 6 k-points): 21 s on 16 vCPUs (Intel Xeon)."]}}